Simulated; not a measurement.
{"formula": "Sr6N3H2Cl", "space_group": "P-3m1", "property": "Bader charges", "method": {"name": "r²SCAN, with Bader's analysis of the density", "program": "our DFT code", "known_error": "In our tests on over 100 crystals, our DFT code's and VASP's mean charges of an element differed by 0.01 e in the median, and by about 0.3 e at most, in perchlorates, where our DFT code's match a calculation with all the electrons."}, "notes": ["A Bader charge is not an oxidation state: in a salt it's usually smaller, and in an alloy it also counts how the atoms share the space.", "Our own script averages the atoms' charges, and gives any maximum of the density on a bond between two like atoms of a non-metal or metalloid to those atoms.", "The remaining notes are on the crystal's structure and ground state.", "The gap in r²SCAN is typically 20 to 30% too narrow, by our tests."], "structure": {"cell": {"a": 3.835, "c": 19.656}, "sites": [["Sr", "2c", 0, 0, 0.2507], ["Sr", "2d", "1/3", "2/3", 0.0688], ["Sr", "2d", "1/3", "2/3", 0.6117], ["N", "1a", 0, 0, 0], ["N", "2d", "1/3", "2/3", 0.3197], ["H", "2d", "1/3", "2/3", 0.8402], ["Cl", "1b", 0, 0, 0.5]], "relaxed_in": "r²SCAN", "starting_structure": "a calculated one, made by putting other elements into a structure from the Materials Project or the Crystallography Open Database and relaxing it with the learned potential PET-OMat"}, "values": {"mean_charges_e": {"Sr": 1.41, "N": -2.0, "H": -0.8, "Cl": -0.86}, "mean_basin_volumes_Å3": {"Sr": 19.8, "N": 22.0, "H": 17.4, "Cl": 31.0}}, "ground_state": {"method": "r²SCAN", "program": "our DFT code", "energy_above_hull_meV_per_atom": 2, "magnetic_order": "none"}, "repeats": [{"of": "Bader's analysis", "report": ["The program critic2 divided VASP's r²SCAN density of our DFT code's structure among the atoms by Bader's method.", "Bader charges, in e, as each element's mean: Sr +1.40, N −1.98, H −0.80 and Cl −0.86."]}], "run_times": {"this_property": ["Our DFT code, r²SCAN single point with Bader charges (12 atoms, 200 k-points): 17 s on 4 vCPUs (Intel Xeon)."]}}